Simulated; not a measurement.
{"formula": "NiSi", "space_group": "Pnma", "property": "dilute substitutional solute", "of": {"solute": "Rh"}, "method": {"name": "r²SCAN supercell, relaxed in a fixed cell and corrected for its strain", "program": "dft", "known_error": "In pure non-magnetic metals, plain r²SCAN missed 22 measured heats of solution by 0.13 eV on average and up to 0.5, 32 changes of volume by 0.6 Å³ and up to 3.8, with transition metals' the worst, and 18 bindings with a vacancy by 0.07 eV and up to 0.2, and all three heats at saturation were 0.3 to 0.7 eV too high; no compound was checked."}, "notes": ["One atom of Rh took the place of one of Ni or Si in a supercell of 64 atoms that repeats every 10.1 Å, and the atoms were relaxed in the fixed cell. Each of two unlike sites was calculated.", "No site between the atoms was calculated. Each relaxation kept its starting symmetry, so a lower form with less would have been missed. Zero-point motion and the entropy of vibrations are left out."], "caution": "The crystal's structure or ground state is in some doubt; see the notes after the results.", "structure": {"cell": {"a": 5.104, "b": 3.354, "c": 5.558}, "sites": [["Ni", "4c", 0.0078, 0.25, 0.1888], ["Si", "4c", 0.1787, 0.25, 0.5841]], "relaxed_in": "r²SCAN", "starting_structure": "a measured one from the Crystallography Open Database"}, "values": {"replaces": "Ni", "heat_of_solution_from_its_element_eV": -1.51, "chemical_potential_of_the_replaced_atom_for_that_heat_from_its_element_eV": -0.85, "heat_of_solution_at_saturation_eV": 0.07, "change_of_volume_Å3_per_solute_atom": 4.4}, "ground_state": {"method": "r²SCAN", "program": "dft", "energy_above_hull_meV_per_atom": 0, "magnetic_order": "none"}, "notes_on_the_results": {"notes": ["Its heat of solution on Ni is −1.51 eV, counted from fcc Rh (space group Fm-3m), so dissolving it gives off heat. That is for the growth of the host that favours the solute most, with a chemical potential, counted from the element at 0 K, of −0.85 eV for Ni, in equilibrium with solid NiSi₂ from the Materials Project. It would be 1.40 eV on Si, in the growth that favours each. At saturation the heat on Ni is 0.07 eV, with chemical potentials, counted from the elements at 0 K, of −1.38 eV for Rh and −0.64 eV for Ni, in equilibrium with solid RhSi from the Materials Project. The higher that is, the less dissolves.", "Relaxing moves the nearest atoms: 6 Si by 0.05 Å outwards on average; 4 Ni by 0.04 Å outwards on average. By the cell's stress and the host's bulk modulus, each atom of Rh would swell the crystal by 4.4 Å³, or 37% of a mean atom's volume. The Rh has next to no moment.", "The remaining notes are on the crystal's structure and ground state.", "Learned potentials relaxed some other structures of this formula and put them higher, and DFT didn't calculate them, so one may still be lower."]}, "run_times": {"this_property": ["Choice of a supercell: 2 s on 16 vCPUs (Intel Xeon).", "r²SCAN single point, 6 runs: from 8 s (8 atoms, 1,536 k-points) to 3.6 min (64 atoms, 192 k-points) on 16 vCPUs (AMD EPYC), summing to 9.7 min.", "r²SCAN single point (8 atoms, 1,536 k-points): 13 s on 4 vCPUs (AMD EPYC).", "r²SCAN relaxation in a fixed cell, 4 runs (64 atoms, 3×3×3 k-mesh): from 51 s (4 steps) to 94 s (8 steps) on 16 vCPUs (AMD EPYC), summing to 4.3 min.", "Together these used 3.8 vCPU-hours.", "Its runs, timed or not, include those on the perfect crystal, but not any shared ones behind its elements' energies and its competing phases."]}}